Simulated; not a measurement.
{"formula": "Ba2Sc2Bi2S", "space_group": "I4/mmm", "property": "electric field gradients and quadrupole couplings", "method": {"name": "r²SCAN+rVV10", "program": "dft", "known_error": "In our tests on 74 crystals, none a known magnet or with a U, 83 quadrupole couplings lay typically 10% from the measured ones, but small ones can be far off, and in four salts with nearly degenerate d orbitals Fe's Mössbauer splittings were mostly 1.6 to 3 times too large."}, "notes": ["The gradients are for atoms at rest. Vzz is the tensor's principal value of largest size. A coupling is the size of eQVzz/h, for the isotope's tabulated quadrupole moment Q (Stone, IAEA, INDC(NDS)-0833, 2021, and for Bi arXiv:2503.19488). The gradients are calculated with harder PAW data than usual, which can change the gradients at elements other than Bi by about a tenth.", "Spin–orbit coupling is left out, which can move the gradients at and beside Bi. In our tests it moved some heavy elements' by next to nothing, and Bi's in Bi₂Se₃ by over half.", "The gradients are those of the magnetic state, whose order, uneven filling of the orbitals or slight distortion can give a site a gradient or an asymmetry that the structure's symmetry forbids. Where it makes a site's atoms differ, the largest is given. An NQR line leaves out the hyperfine field of that order, which would split it."], "caution": "Some of these results are doubtful; see the notes after them.", "structure": {"cell": {"a": 4.948, "c": 17.868}, "sites": [["Ba", "4e", 0, 0, 0.1732], ["Sc", "4c", 0, 0.5, 0], ["Bi", "4e", 0, 0, 0.383], ["S", "2a", 0, 0, 0]], "relaxed_in": "r²SCAN+rVV10", "starting_structure": "a calculated one from the Alexandria database"}, "values": {"sites": {"Ba": {"Vzz_1e21_V_per_m2": -4.03, "asymmetry": 0.0, "isotope": "137Ba", "quadrupole_coupling_size_MHz": 23.0, "highest_NQR_line_MHz": 11.5}, "Sc": {"Vzz_1e21_V_per_m2": -5.43, "asymmetry": 0.42, "isotope": "45Sc", "quadrupole_coupling_size_MHz": 28.9, "highest_NQR_line_MHz": 6.08}, "Bi": {"Vzz_1e21_V_per_m2": 0.62, "asymmetry": 0.0, "Vzz_axis": "along c", "isotope": "209Bi", "quadrupole_coupling_size_MHz": 6.34, "highest_NQR_line_MHz": 1.06}, "S": {"Vzz_1e21_V_per_m2": 1.01, "asymmetry": 0.0, "isotope": "33S", "quadrupole_coupling_size_MHz": 1.7, "highest_NQR_line_MHz": 0.849}}}, "ground_state": {"method": "r²SCAN+rVV10", "program": "dft", "energy_above_hull_meV_per_atom": 21, "magnetic_order": "ferromagnetic", "kind_of_order_is_decided_in_this_method": false}, "notes_on_the_results": {"notes": ["At Bi, a coarser mesh of k-points changes the gradient by 19%.", "By Löwdin's projections, Bi's p orbital along the axis of Vzz holds 1.35 electrons, and the two across it 1.32 each on average. These counts move charge from anions to cations, so they compare only between sites with like neighbours, and to about 0.03 electron. In our tests an imbalance of under 0.2 electron followed the gradient poorly.", "At Ba, Sc and S, a coarser mesh of k-points may change the gradient by up to a quarter, or by 0.04 × 10²¹ V/m² where it is small.", "The remaining notes are on the crystal's structure and ground state.", "The magnetic order is undecided, since the lowest states are too close to rank with confidence. DFT often gives a metal weak moments that the real one lacks, so this one's may not be real."]}, "run_times": {"this_property": ["r²SCAN+rVV10 single point with electric field gradients, 2 runs (7 atoms, spin-polarised, 800 eV cutoff): 2.0 min (972 k-points) and 2.8 min (1,944 k-points) on 16 vCPUs (AMD EPYC).", "r²SCAN+rVV10 single point (7 atoms, 392 k-points, spin-polarised): 24 s on 16 vCPUs (AMD EPYC).", "Together these used 84 vCPU-minutes."]}}